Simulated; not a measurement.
{"formula": "Cu2WS4", "space_group": "P-42m", "property": "electronic permittivity and Born charges", "method": {"name": "HSE06 perturbation theory, with the ions held, on the structure from r²SCAN+rVV10", "program": "dft", "known_error": "In our tests of HSE06 on 19 crystals without moments, the electronic permittivity was typically 2% from the measured one, and at worst 35% too low."}, "notes": ["The indices and the reflectance, at normal incidence, hold well below the gap and above the vibrations, and the polarisability is by Clausius and Mossotti's relation. A single permittivity is a mean over directions, and the single index and the reflectance follow from the mean electronic permittivity. The principal indices are listed lowest first, and the birefringence is their spread.", "Tensors have x along a and y in the plane of a and b, and a Born tensor is that of the atom at its site's listed position, with a row for each direction of the field.", "The structure's stability wasn't tested in HSE06.", "The values leave out spin–orbit coupling.", "The remaining notes are on the crystal's structure and ground state.", "r²SCAN+rVV10 puts Cu's and Ag's filled d levels too high, so such a compound's gap is typically 0.6 to 1.1 eV too narrow, and can close."], "caution": "Some of these results are doubtful; see the notes after them.", "values": {"electronic_permittivity": 5.27, "refractive_index": 2.3, "principal_refractive_indices": [2.025, 2.419, 2.419], "birefringence": 0.394, "reflectance_below_the_gap": 0.154, "electronic_polarisability_Å3_per_formula_unit": 21.1, "electronic_permittivity_tensor": [[5.85, 0, 0], [0, 5.85, 0], [0, 0, 4.1]], "born_charges_e": [{"site": "Cu", "mean": 0.07, "tensor": [[-0.36, 0, 0], [0, 0.36, 0], [0, 0, 0.22]]}, {"site": "W", "mean": 2.38, "tensor": [[2.88, 0, 0], [0, 2.88, 0], [0, 0, 1.38]]}, {"site": "S", "mean": -0.63, "tensor": [[-0.72, -0.54, -0.82], [-0.54, -0.72, -0.82], [-0.49, -0.49, -0.46]]}]}, "structure": {"cell": {"a": 5.384, "c": 5.188}, "sites": [["Cu", "2e", 0.5, 0, 0], ["W", "1a", 0, 0, 0], ["S", "4n", 0.2394, 0.2394, 0.2487]], "relaxed_in": "r²SCAN+rVV10", "starting_structure": "a calculated one from the Materials Project"}, "ground_state": {"method": "r²SCAN+rVV10", "program": "dft", "energy_above_hull_meV_per_atom": 46, "magnetic_order": "none"}, "notes_on_the_results": {"notes": ["Where the gap without exact exchange is narrow or closed, as it is here, HSE06's electronic permittivity can be far off.", "The remaining notes are on the crystal's structure and ground state.", "Another structure of this formula, a measured one (COD 7117863) in space group I-42m, lies 7 meV per atom below the crystal."]}, "run_times": {"this_property": ["HSE06 single point (7 atoms, 36 k-points): 13 s on 16 vCPUs (AMD EPYC).", "HSE06 DFPT permittivity and Born charges with their ground state (7 atoms, 36 k-points): 6.2 min on 16 vCPUs (AMD EPYC).", "Together these used 1.7 vCPU-hours."]}}